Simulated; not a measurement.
{"series": "Permittivity and gap: perovskite BaTiO₃ with 1 In for Ti in 8 formula units, made neutral, in the lowest arrangement found, stress-free", "what_changes": "what makes it neutral", "about": "These values are gathered from the members' own records, and the series may have further members that aren't given here. A pair of members is compared in the methods that have both. The methods disagree on it if two put it in opposite orders, each by more than any stated margin, and it's otherwise too close to tell if one is within that margin. Signs are counted likewise. A percentage is null where the mean size is within the margin. Agreement between methods doesn't show that they're right.", "quantities": [{"quantity": "1000 over the mean static permittivity", "methods_and_checks": ["DFT in VASP at 0 K, in small ordered cells, from structures that the learned potential PET-MAD proposed. Each functional has its own relaxations. A ferroelectric cell's permittivity is that of one frozen domain. So a dopant or strain that makes it more polar can lower it here, and yet raise it at room temperature, by bringing the Curie point nearer. No such permittivity has a check against measurements. Of the checks against measurements that bear on such cells, r²SCAN+rVV10 passed 2 and missed 3, as the members' records say. It missed the check of changes with doping and alloying. A doped cell is one arrangement in one shape of cell, either of which can decide the sign of a change."], "members": [{"member": "1 F for O", "note": "By formal charges, its ions' shifts give a polarisation in µC/cm² of 18.9 in r²SCAN+rVV10, 19 in PBEsol and 15.5 in the LDA. Its own record lists a doubt.", "r²SCAN+rVV10": 28.7, "PBEsol": 25.6, "LDA": 18.9}, {"member": "1 Nb for Ti", "note": "As the cell repeats, its added Nb and In atoms form endless rows of sites under 4 Å apart. By formal charges, its ions' shifts give a polarisation in µC/cm² of 20.4 in r²SCAN+rVV10, 20.6 in PBEsol and 17 in the LDA. Its own record lists a doubt.", "r²SCAN+rVV10": 19.5, "PBEsol": 17.4, "LDA": 14.0}, {"member": "1 Ta for Ti", "note": "As the cell repeats, its added Ta and In atoms form endless rows of sites under 4 Å apart. By formal charges, its ions' shifts give a polarisation in µC/cm² of 19.6 in r²SCAN+rVV10, 19.9 in PBEsol and 16.9 in the LDA. Its own record lists a doubt.", "r²SCAN+rVV10": 20.2, "PBEsol": 18.7, "LDA": 16.3}, {"member": "1 interstitial H", "note": "By formal charges, its ions' shifts give a polarisation in µC/cm² of 17.7 in r²SCAN+rVV10, 17.8 in PBEsol and 15.1 in the LDA. Its own record lists a doubt.", "r²SCAN+rVV10": 26.1, "PBEsol": 22.4, "LDA": 15.4}], "agreement": {"margin": 0.4, "all methods": {"on_each_member's_sign": {"agree": 4, "disagree": 0}, "on_each_pair's_order": {"agree": 5, "disagree": 1}}, "PBEsol against r²SCAN+rVV10": {"on_each_member's_sign": {"agree": 4, "disagree": 0}, "on_each_pair's_order": {"agree": 6, "disagree": 0}, "mean_difference": -2.6, "mean_absolute_difference_as_percent_of_the_mean_size": 11.0, "mean_absolute_difference_in_changes_between_members_as_percent_of_their_mean_size": 22.7}, "LDA against r²SCAN+rVV10": {"on_each_member's_sign": {"agree": 4, "disagree": 0}, "on_each_pair's_order": {"agree": 5, "disagree": 1}, "mean_difference": -7.47, "mean_absolute_difference_as_percent_of_the_mean_size": 31.6, "mean_absolute_difference_in_changes_between_members_as_percent_of_their_mean_size": 73.7}}}, {"quantity": "the permittivity between fields of ±1 MV/cm along the most polarisable axis", "methods_and_checks": ["DFT in VASP at 0 K, in small ordered cells, from structures that the learned potential PET-MAD proposed. Each functional has its own relaxations. Of the checks against measurements that bear on such cells, r²SCAN+rVV10 passed none and missed 1, as the members' records say. A doped cell is one arrangement in one shape of cell, either of which can decide the sign of a change."], "members": [{"member": "1 F for O", "note": "The field switches it in the LDA. Its own record lists a doubt.", "r²SCAN+rVV10": 44.8, "PBEsol": 56.5, "LDA": 200.0}, {"member": "1 Nb for Ti", "note": "As the cell repeats, its added Nb and In atoms form endless rows of sites under 4 Å apart. The field switches it in PBEsol and the LDA. Its own record lists a doubt.", "r²SCAN+rVV10": 86.5, "PBEsol": 147.0, "LDA": 192.0}, {"member": "1 Ta for Ti", "note": "As the cell repeats, its added Ta and In atoms form endless rows of sites under 4 Å apart. The field switches it in every functional. Its own record lists a doubt.", "r²SCAN+rVV10": 120.0, "PBEsol": 125.0, "LDA": 176.0}, {"member": "1 interstitial H", "note": "The field switches it in every functional. Its own record lists a doubt.", "r²SCAN+rVV10": 88.7, "PBEsol": 94.1, "LDA": 181.0}], "agreement": {"margin": 3.6, "all methods": {"on_each_member's_sign": {"agree": 4, "disagree": 0}, "on_each_pair's_order": {"agree": 0, "disagree": 5, "too_close_to_tell": 1}}, "PBEsol against r²SCAN+rVV10": {"on_each_member's_sign": {"agree": 4, "disagree": 0}, "on_each_pair's_order": {"agree": 4, "disagree": 1, "too_close_to_tell": 1}, "mean_difference": 20.6, "mean_absolute_difference_as_percent_of_the_mean_size": 24.3, "mean_absolute_difference_in_changes_between_members_as_percent_of_their_mean_size": 75.9}, "LDA against r²SCAN+rVV10": {"on_each_member's_sign": {"agree": 4, "disagree": 0}, "on_each_pair's_order": {"agree": 0, "disagree": 5, "too_close_to_tell": 1}, "mean_difference": 102.0, "mean_absolute_difference_as_percent_of_the_mean_size": 120.3, "mean_absolute_difference_in_changes_between_members_as_percent_of_their_mean_size": 136.4}}}, {"quantity": "the gap, in eV", "methods_and_checks": ["DFT in VASP at 0 K, in small ordered cells, from structures that the learned potential PET-MAD proposed. Each functional has its own relaxations, but for the hybrids and any G₀W₀, which are on the r²SCAN+rVV10 structures. Of the checks against measurements that bear on such cells, HSE06 passed 1 and missed none, as the members' records say. A doped cell is one arrangement in one shape of cell, either of which can decide the sign of a change."], "members": [{"member": "1 F for O", "note": "Its own record lists a doubt.", "r²SCAN+rVV10": 2.67, "PBEsol": 2.29, "LDA": 2.13, "HSE06": 3.85, "dielectric-dependent hybrid": 3.98}, {"member": "1 Nb for Ti", "note": "As the cell repeats, its added Nb and In atoms form endless rows of sites under 4 Å apart. Its own record lists a doubt.", "r²SCAN+rVV10": 2.46, "PBEsol": 2.07, "LDA": 1.92, "HSE06": 3.56, "dielectric-dependent hybrid": 3.69}, {"member": "1 Ta for Ti", "note": "As the cell repeats, its added Ta and In atoms form endless rows of sites under 4 Å apart. Its own record lists a doubt.", "r²SCAN+rVV10": 2.51, "PBEsol": 2.12, "LDA": 2.0, "HSE06": 3.64, "dielectric-dependent hybrid": 3.76}, {"member": "1 interstitial H", "note": "Its own record lists a doubt.", "r²SCAN+rVV10": 2.78, "PBEsol": 2.36, "LDA": 2.18, "HSE06": 3.93, "dielectric-dependent hybrid": 4.06}], "agreement": {"margin": 0.02, "all methods": {"on_each_member's_sign": {"agree": 4, "disagree": 0}, "on_each_pair's_order": {"agree": 6, "disagree": 0}}, "PBEsol against r²SCAN+rVV10": {"on_each_member's_sign": {"agree": 4, "disagree": 0}, "on_each_pair's_order": {"agree": 6, "disagree": 0}, "mean_difference": -0.395, "mean_absolute_difference_as_percent_of_the_mean_size": 15.2, "mean_absolute_difference_in_changes_between_members_as_percent_of_their_mean_size": 10.7}, "LDA against r²SCAN+rVV10": {"on_each_member's_sign": {"agree": 4, "disagree": 0}, "on_each_pair's_order": {"agree": 6, "disagree": 0}, "mean_difference": -0.547, "mean_absolute_difference_as_percent_of_the_mean_size": 21.0, "mean_absolute_difference_in_changes_between_members_as_percent_of_their_mean_size": 24.1}, "HSE06 against r²SCAN+rVV10": {"on_each_member's_sign": {"agree": 4, "disagree": 0}, "on_each_pair's_order": {"agree": 6, "disagree": 0}, "mean_difference": 1.14, "mean_absolute_difference_as_percent_of_the_mean_size": 43.8, "mean_absolute_difference_in_changes_between_members_as_percent_of_their_mean_size": 23.2}, "dielectric-dependent hybrid against r²SCAN+rVV10": {"on_each_member's_sign": {"agree": 4, "disagree": 0}, "on_each_pair's_order": {"agree": 6, "disagree": 0}, "mean_difference": 1.27, "mean_absolute_difference_as_percent_of_the_mean_size": 48.7, "mean_absolute_difference_in_changes_between_members_as_percent_of_their_mean_size": 24.1}}}]}